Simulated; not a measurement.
{"formula": "RuNbO4", "space_group": "I4_1md", "property": "effective masses", "method": {"name": "HSE06 without spin–orbit coupling or phonons, as the bare bands' conductivity masses, averaged over each edge's carriers at 300 K", "program": "dft", "known_error": "We have no test on magnets, and in our tests on 15 crystals without moments and with gaps over 1 eV, HSE06's electron masses were typically 10% from the measured ones, while holes' are less sure."}, "notes": ["Coordinates of k are in the reciprocal axes of the conventional cell.", "The remaining notes are on the crystal's structure and ground state.", "Without a U, r²SCAN can turn an insulating oxide or halide with moments into a metal.", "r²SCAN can give a metal moments that are too large, or that the real one lacks, and can choose the wrong order."], "caution": "Some of these results are doubtful; see the notes after them.", "structure": {"cell": {"a": 6.793, "c": 5.811}, "sites": [["Ru", "4a", 0, 0, 0], ["Nb", "4a", 0, 0, 0.4724], ["O", "8b", 0, 0.2008, 0.7389], ["O", "8b", 0, 0.2126, 0.2523]], "relaxed_in": "r²SCAN", "starting_structure": "a calculated one from the Alexandria database"}, "values": {"electron_mass_mₑ": 1.0, "electron_mass_in_the_lightest_direction_mₑ": 0.72, "electron_mass_in_the_heaviest_direction_mₑ": 8.3, "electron_density_of_states_mass_mₑ": 1.5, "effective_density_of_conduction_states_at_300_K_per_cm3": 4.6e+19, "hole_mass_mₑ": 1.7, "hole_mass_in_the_lightest_direction_mₑ": 1.4, "hole_mass_in_the_heaviest_direction_mₑ": 3.4, "hole_density_of_states_mass_mₑ": 2.7, "effective_density_of_valence_states_at_300_K_per_cm3": 1.1e+20}, "ground_state": {"method": "r²SCAN", "program": "dft", "energy_above_hull_meV_per_atom": 18, "magnetic_order": "ferromagnetic"}, "notes_on_the_results": {"notes": ["Electrons at 300 K, from the DFT code's levels in HSE06, without spin–orbit coupling, which isn't set up here for magnets. The sums are on a k-mesh of 4,096 points, which is filled where there are carriers. HSE06's levels were found at 80 distinct points, and give a gap of 1.24 eV. The electrons lie in one valley that takes in k = (0, 0, 0.28) and the points equivalent to it. The valley that holds the edge is spread out in k, with states within 26 meV of the edge up to 0.30 Å⁻¹ from it.", "Over all their valleys, the conductivity mass is 0.72 mₑ in the ab plane and 8.30 along c, with a harmonic mean of 1.04. The density-of-states mass is 1.50 mₑ, and so the complexity factor is 1.7, which is that mass over the conductivity mass's harmonic mean in all three directions, both unrounded, to the power 3/2. Among the calculated states within 0.1 eV of the edge, the next band of its spin lies at least 0.49 eV higher at the same wavevector.", "The electrons' edge is of the minority spin. The density-of-states mass is that of one band with both spins which would hold as many carriers. The masses are averaged over any magnetic domains, with the moments held in their order, which a real crystal may have lost at 300 K.", "Holes at 300 K, from the DFT code's levels in HSE06, without spin–orbit coupling, which isn't set up here for magnets. The sums are on a k-mesh of 2,880 points, which is filled where there are carriers. HSE06's levels were found at 185 distinct points, and give a gap of 1.24 eV. The holes lie in four valleys near k = (0.67, 0, 0). Another maximum is 0.21 eV further from the gap, in two valleys that take in k = (0.45, 0.45, 0) and the points equivalent to it.", "Over all their valleys, the conductivity mass is 1.39 mₑ in the ab plane and 3.35 along c, with a harmonic mean of 1.72. The density-of-states mass is 2.65 mₑ, and so the complexity factor is 1.9, which is that mass over the conductivity mass's harmonic mean in all three directions, both unrounded, to the power 3/2. Somewhere among the calculated states within 0.1 eV of the edge, the band meets the next of its spin.", "The holes' edge is of the minority spin. The density-of-states mass is that of one band with both spins which would hold as many carriers. The masses are averaged over any magnetic domains, with the moments held in their order, which a real crystal may have lost at 300 K.", "HSE06 can hold up moments and open a false gap in a compound of a 4d or 5d metal that is really a metal, as many ruthenates and molybdates are.", "The remaining notes are on the crystal's structure and ground state.", "The ground state leaves out spin–orbit coupling, which is strong on Ru, and can change or remove the moments, and with them the order and any gap."]}, "run_times": {"this_property": ["HSE06 single point with band energies, 30 runs (12 atoms, 5×5×5 k-mesh, spin-polarised): from 45 s (bands at 2 k-points) to 1.7 min (bands at 12 k-points) on 16 vCPUs (AMD EPYC), summing to 34 min."]}}